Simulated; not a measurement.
{"formula": "SrAlSiH", "space_group": "P3m1", "property": "surface energy and band edges", "of": {"face": "(1 0 -1 0)", "terminations": ["AlH, with Si at 1.22 Å beneath it as cut", "Sr, with Si at 1.22 Å beneath it as cut"]}, "method": {"name": "r²SCAN on a slab, with HSE06 for the band edges that are marked so", "program": "dft", "known_error": "In our tests on ten faces, ionisation energies were on average 0.4 eV off in HSE06 and 0.8 in r²SCAN, and up to 1.1 and 1.7 too low (MgO), and seven faces' affinities 0.3 and 0.4 eV off on average, and up to 0.9 and 1.2; the surface energy is untested."}, "notes": ["The band edges are the crystal's own, and leave out the face's states in the gap, which either side may hold.", "The cut breaks 9.5 Sr–H (2.50 Å), 4.8 Al–Si (2.48 Å) and 4.8 Sr–Si (3.30 Å) bonds per nm², besides 9.5 Sr–Al (3.34 Å) contacts, for the two new faces together.", "The slab's two sides differ, so its energy and stress are their means, and any pair of numbers is in the order of the terminations.", "The slab is bare and stoichiometric. A learned potential (PET-OMat) chose its cut and starting positions, from which r²SCAN relaxed it, with its middle held. A reconstruction may have been missed."], "caution": "Some of these results are doubtful; see the notes after them.", "values": {"mean_surface_energy_J_per_m2": 0.99, "ionisation_energy_eV": [5.61, 2.28], "electron_affinity_eV": [4.71, 1.39], "ionisation_energy_hse06_eV": [5.75, 2.45], "electron_affinity_hse06_eV": [4.61, 1.3], "empty_surface_states_below_conduction_bottom_eV": 0.15, "mean_tensile_surface_stress_averaged_over_directions_N_per_m": 1.2, "outer_atoms_move_out_from_slab_middle_A": [{"Al": 0.05, "H": 1.63}, {"Sr": -0.21}]}, "structure": {"cell": {"a": 4.217, "c": 4.973}, "sites": [["Sr", "1a", 0, 0, 0], ["Al", "1b", "1/3", "2/3", 0.459], ["Si", "1c", "2/3", "1/3", 0.5534], ["H", "1b", "1/3", "2/3", 0.1099]], "relaxed_in": "r²SCAN", "starting_structure": "a calculated one from the Materials Project", "slab": {"atoms": 24, "thickness_A": 21.9, "surface_cell": {"a": 4.22, "b": 4.97, "gamma": 90.0}}}, "ground_state": {"method": "r²SCAN", "program": "dft", "energy_above_hull_meV_per_atom": 0, "magnetic_order": "none"}, "notes_on_the_results": {"notes": ["Relaxing moves H atoms by up to 2.5 Å, so the values are of a face that has rearranged, and may no longer end as it was cut.", "The remaining notes are on the crystal's structure and ground state.", "At its size, the gap in r²SCAN is typically 20 to 40% too narrow, by our tests, and can be under half the real one."]}, "run_times": {"this_property": ["The learned potential PET-OMat, first guess at the structure, which DFT may not use (4 atoms): 10 s on 4 vCPUs (Intel Xeon).", "The learned potential PET-OMat, screening and relaxations of candidate slabs, 5 runs (at most 128 atoms): from 22 s (1 face) to 2.4 min (14 faces) on 16 vCPUs (AMD EPYC), summing to 4.5 min.", "r²SCAN single point, 17 runs: from 5 s (4 atoms, 384 k-points) to 2.1 min (4 atoms, 3,887 k-points) on 4 vCPUs, summing to 12 min.", "r²SCAN single point, 15 runs: from 14 s (24 atoms, 42 k-points, cell with vacuum) to 4.2 min (56 atoms, 65 k-points, cell with vacuum) on 16 vCPUs, summing to 16 min.", "r²SCAN relaxation in a fixed cell, 7 runs (cell with vacuum): from 17 s (16 atoms, 30 k-points, 4 steps) to 81 s (28 atoms, 81 k-points, 5 steps) on 16 vCPUs, summing to 4.5 min.", "r²SCAN single point with band energies, 2 runs (cell with vacuum): 53 s (24 atoms, 42 k-points, bands at 33 k-points) and 1.7 min (40 atoms, 24 k-points, bands at 29 k-points) on 16 vCPUs (Intel Xeon).", "r²SCAN single point with band energies, 2 runs (4 atoms, bands at 1 k-point): 7 s (288 k-points) and 10 s (243 k-points) on 4 vCPUs (Intel Xeon).", "HSE06 single point with band energies (4 atoms, 243 k-points, bands at 2 k-points): 10 s on 16 vCPUs (AMD EPYC).", "HSE06 single point, 3 runs (cell with vacuum): from 42 s (16 atoms, 16 k-points) to 53 s (20 atoms, 25 k-points) on 16 vCPUs (Intel Xeon), summing to 2.3 min.", "Together these used 8.8 vCPU-hours.", "These runs were for 7 cuts of its faces together."]}}